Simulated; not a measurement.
{"film": "amorphous InGaZnO₄", "defect": "one H in an oxygen vacancy", "series": "Single H atoms in oxygen vacancies in amorphous InGaZnO₄, from site to site", "method": "Plane-wave PAW DFT in our DFT code, at the one k-point (¼, ¼, ¼) and at the film's own fixed lattice. r²SCAN found the structures, with the middle of a smooth cutoff at 330 eV in the searches and then at 540 eV. HSE06, DD-PBE0 and HISS are single points at those structures, at 510 eV. DD-PBE0 has 1/ε∞ = 0.276 of exact exchange, by the film's calculated ε∞, and HISS is a double range-separated hybrid. An even number of electrons was relaxed without spin, and then tested for a lower magnetic state in r²SCAN, but in the hybrids only at saddles with a narrow gap. \"HSE06, relaxed\" is no single point, but has each structure converged again in HSE06. At each charge DFT relaxed starting structures about the site, and for a full shell that stayed there a learned potential proposed more. The lowest form at the site was taken, which needn't be the lowest in the cell. Where hops were searched, it then settled, step by step, into any lower minimum that it reaches with its electrons kept, either over less than 0.2 eV or, if that minimum is no hop away, by a way no higher than its lowest hop. Values are for the settled form unless they say otherwise. Only forms with the H on metal were searched, and a hydroxyl beside trapped electrons may lie lower. Further electrons count as the defect's if a metal within 4.2 Å of the H has a good share of them, so their trap may be a new bond beside it. Some starts at −1 moved metals or an O by 1 to 3 Å to make room for one, and how fast such a form arises is unknown. The learned potential followed up only the first round of those starts, and only where that gave a new or lower form. A formation energy has the Fermi level at the conduction edge, counts O from ½O₂ and H from ½H₂ at rest, and has Kumagai and Oba's correction for a charge's images. A level (q/q′) is the Fermi level at which those charges tie. Levels are counted from the same method's conduction edge in the perfect cell, with its atoms at rest, so a negative one is in the gap and a positive one in the band. That edge is at Γ, from a 2×2×2 mesh. Electrons that spread over more than a quarter of the atoms are the band's, and give no value. Atoms' shares and charges, lengths and harmonic wavenumbers are r²SCAN's. A free energy adds the ideal gas and three modes for each atom that comes or goes, and no other change in the film's vibrations or edges. To see whether the glass itself had relaxed, each full shell's form was undone, with any missing O put back in the best of up to 25 holes. A form one hop away wasn't, and may include such a gain. It's the end of one of the lowest few hops, and others may end lower. In, Ga and Zn count as bonded to O within 2.65, 2.35 and 2.5 Å, and to H within 2.45, 2.2 and 2.25. A bond to O is broken or made if it passes that by 0.15 Å on both sides. Coordinates are in Å from the O, the vacant site, the H or the middle of two H.", "film's_making": "The film is modelled by 8 cubic, periodic and stoichiometric cells of 168 atoms, with no surface and no hydrogen of their own. A learned potential cooled each from a melt, at 10 K/ps from 1,900 to 700 K, at no pressure. r²SCAN relaxed the cells to zero pressure, though a cube keeps a shear stress of about 1 GPa, and aged them: it put a vacancy (neutral, and +2) or a proton at each O, or a hydride beside each metal atom, relaxed, undid that and relaxed again, and kept any form that was over 0.04 eV lower with no O–O or metal–metal bond. A wider search can still find lower ones. A sputtered or ALD film isn't made so, and its structure may differ.", "known_errors": "At 34 sites r²SCAN's search was repeated with twice the effort and another seed. Of their 60 forms, 49 kept their energy within 0.05 eV. Seven came out lower, by up to 0.4 eV (about 30% of r²SCAN's gap), and four higher, by up to 0.75. Forms in five compositions were relaxed again in cells eight times as large, in r²SCAN at the lower cutoff and with no new search. Some bare vacancies then gave their electrons to the band, and fell by 0.4 to 1.5 eV (30% of r²SCAN's gap or more), so the small cell can hold forms that a film wouldn't. They were all three neutral ones whose filled level lay within 0.3 eV of the conduction edge, three of 13 from there to 0.7, and seven of nine at +1 within 0.6, but none of 13 deeper forms. With electrons kept at the defect, 39 levels moved by 0.05 eV (root mean square; 4% of that gap), and 81 formation energies by 0.06, but 20 others, in which more than five atoms move over 0.5 Å, by 0.18 (15%). At the same structures, 16 r²SCAN levels differed in VASP by 0.04 eV, and 40 formation energies by 0.07 (root mean squares; 3 and 5% of the gap). From each method's conduction edge, 29 levels lay on average 0.57 eV higher in r²SCAN than in the RPA with G₀W₀'s edge, and 0.40 higher in HSE06 (19 and 14% of G₀W₀'s gap). DD-PBE0's and HISS's differed from the RPA's by 2 and 5% of it (root mean squares), though their gaps are 17% wider. Those tests were made before starts that rearrange the film were added at −1. With about twice the starts, that form's energy then stayed within 0.05 eV at 11 of 16 sites, fell at two, by up to 0.7 eV (about half of r²SCAN's gap), and rose at three, by up to 0.5. In cells eight times as large, 20 forms with two electrons trapped beside one H were relaxed again too. Five of the nine whose filled level lay over r²SCAN's conduction edge or within 0.3 eV of it gave them to the band, but none of 11 deeper ones. With their electrons kept, their levels moved by 0.05 eV (root mean square; 3% of r²SCAN's gap). ", "lab_check": "We found no measured thermodynamic level or formation energy of this defect in an amorphous film, so those and their trends with composition are unchecked. In crystalline ZnO, r²SCAN makes H on an O site a shallow donor, as is observed. Five of hydrogen's harmonic wavenumbers in crystalline ZnO and In₂O₃ were 5.3% from measured ones in r²SCAN (root mean square, with the stretches' anharmonicity taken out), which just misses our bar of 5%. This defect's two were 8% low and 5% high. HSE06's gap of amorphous InGaZnO₄ is 21% under measured ones, and DD-PBE0's and HISS's are 8 to 9% over.", "cell": {"atoms": "In24 Ga24 Zn24 O96", "side_Å": 12.96, "film's_density_g/cm³": 5.84}, "site": "cell 4, site 73 (In2Ga), an O that was chosen at random, apart from its cell's others", "that_O_in_the_perfect_film": {"its_metals_(and_how_many_O_each_has)": "Ga at 1.85 Å (4 O), In at 2.10 Å (5 O), In at 2.14 Å (5 O)", "Bader_charge_e": -1.3, "electron's_potential_energy_over_the_mean_at_O_eV": 0.26, "atoms_within_3.5_Å_xyz": "O 0.00 0.00 0.00; Ga -0.24 1.61 0.86; In 1.90 0.34 -0.84; In -0.69 -1.92 0.66; O 2.20 1.27 1.13; O -2.10 2.03 0.54; O -2.63 -1.46 0.20; O 0.19 3.06 -0.19; O -0.11 1.51 2.69; O 1.30 -2.70 1.09; O 1.47 -0.65 -2.76; O -0.16 -3.03 -1.28; O -0.25 1.90 -2.84"}, "cell's_gap_eV": {"r²SCAN": 1.54, "HSE06": 2.65, "DD-PBE0": 3.6, "HISS": 3.55, "HSE06, relaxed": 2.73}, "calculated_static_permittivity_in_the_correction": 13.1, "charges": [{"charge": "+1", "starting_structures": "24", "hydrogen_is": "H on metal", "hydrogen": [{"nearest_O_Å": 2.574, "its_metals": "Ga at 1.70 Å (4 O), In at 2.00 Å (4 O)", "Bader_charge_e": -0.47}], "from_the_chosen_site_Å": 0.38, "film's_change": {"furthest_move": "In by 0.57 Å", "move_over_0.5_Å": "1 In"}, "atoms_within_3.5_Å_xyz": "H 0.00 0.00 0.00; Ga -0.16 1.36 1.00; In 1.86 0.08 -0.71; O 2.02 0.96 1.27; O -2.08 1.67 0.69; O 0.11 2.87 -0.01; O -0.19 1.07 2.80; O -2.52 -1.67 0.30; O 1.36 -0.96 -2.55; In -0.97 -2.78 0.95; O -0.31 1.56 -2.66; In -1.63 2.60 -1.29; O 1.13 -3.04 1.26; O 3.20 -1.37 -0.17", "H's_wavenumbers_cm⁻¹": [1372, 1092, 644], "formation_energy_eV": {"r²SCAN": 3.17, "HSE06": 3.2, "DD-PBE0": 3.61, "HISS": 3.74, "HSE06, relaxed": 3.23}, "of_which_the_images'_correction_in_r²SCAN_eV": 0.11, "to_add_for_a_free_energy_eV": {"note": "Those two gases can't be in equilibrium together. In H₂, water sets a far lower potential for O, which wasn't calculated."}}, {"charge": "0", "starting_structures": "12, of which 8 gave electrons to the conduction band", "hydrogen_is": "H on metal", "hydrogen": [{"nearest_O_Å": 2.46, "its_metals": "Ga at 1.57 Å (3 O)", "Bader_charge_e": -0.44}], "trapped_electrons": {"of_the_highest_filled_level": "In with 4 O has 33% (and gains 0.39 e)"}, "from_the_chosen_site_Å": 1.11, "film's_change": {"furthest_move": "Ga by 1.78 Å", "move_over_0.5_Å": "1 Ga, 6 O and 1 In", "bonds_broken": "1 In–O and 5 Ga–O", "bonds_made": "1 In–O, 1 Ga–O and 1 Zn–O"}, "trapped_electrons'_Kohn–Sham_level_eV": {"r²SCAN": 0.1, "HSE06": -0.29, "DD-PBE0": -1.09, "HISS": -0.67, "HSE06, relaxed": -0.51}, "formation_energy_eV": {"r²SCAN": 5.1, "HSE06": 5.01, "DD-PBE0": 5.05, "HISS": 5.29, "HSE06, relaxed": 5.0}}, {"charge": "−1", "starting_structures": "111, of which 61 gave electrons to the conduction band, 3 trapped their charge elsewhere in the film and 1 went to another place or bonding", "hydrogen_is": "H on metal", "hydrogen": [{"nearest_O_Å": 2.596, "its_metals": "Ga at 1.68 Å (4 O), In at 1.98 Å (4 O)", "Bader_charge_e": -0.45}], "trapped_electrons": {"of_the_highest_filled_level": "In with 4 O has 14% (and gains 0.59 e), Zn with 3 O has 13% (and gains 0.32 e), Zn with 3 O has 12% (and gains 0.31 e)", "closest_of_those_metals": "Zn–Zn at 2.61 Å, against 2.93 in the perfect film"}, "from_the_chosen_site_Å": 0.39, "film's_change": {"furthest_move": "O by 2.04 Å", "move_over_0.5_Å": "3 O, 1 In and 2 Zn", "bonds_broken": "1 In–O and 3 Zn–O", "bonds_made": "1 Ga–O and 2 Zn–O"}, "atoms_within_3.5_Å_xyz": "H 0.00 0.00 0.00; Ga -0.20 1.34 1.00; In 1.86 0.01 -0.68; O 2.06 0.90 1.29; O -2.09 1.69 0.67; O 0.14 2.83 0.00; O -0.19 1.06 2.81; O 1.32 -0.95 -2.56; O -0.30 1.62 -2.68; O -2.67 -1.69 0.43; In -1.17 -3.01 0.91; In -1.61 2.68 -1.28; O -1.69 -1.13 -2.78; O 1.29 -2.91 1.36", "H's_wavenumbers_cm⁻¹": [1428, 1104, 647], "trapped_electrons'_Kohn–Sham_level_eV": {"r²SCAN": -0.31, "HSE06": -0.92, "DD-PBE0": -1.78, "HISS": -1.45, "HSE06, relaxed": -0.93}, "formation_energy_eV": {"r²SCAN": 5.34, "HSE06": 5.0, "DD-PBE0": 4.65, "HISS": 5.07, "HSE06, relaxed": 4.96}, "of_which_the_images'_correction_in_r²SCAN_eV": 0.08, "to_add_for_a_free_energy_eV": {"note": "Those two gases can't be in equilibrium together. In H₂, water sets a far lower potential for O, which wasn't calculated."}}], "level_(+1/−1)_from_the_conduction_edge_eV": {"r²SCAN": 1.08, "HSE06": 0.9, "DD-PBE0": 0.52, "HISS": 0.66, "HSE06, relaxed": 0.87}, "stable_charge_at_the_conduction_edge,_before_any_hop": {"r²SCAN": "+1", "HSE06": "+1", "DD-PBE0": "+1", "HISS": "+1", "HSE06, relaxed": "+1"}, "those_methods_agree_on_it": true, "formation_energy_of_this_site's_vacancy_with_no_H,_before_any_settling_elsewhere,_by_charge_eV": {"+2": {"r²SCAN": 3.95, "HSE06": 4.14, "DD-PBE0": 4.98, "HISS": 5.06}, "0": {"r²SCAN": 3.88, "HSE06": 3.67, "DD-PBE0": 3.72, "HISS": 4.02, "HSE06, relaxed": 3.67}}, "energy_of_filling_it_from_H₂,_for_each_H,_with_electrons_at_the_conduction_edge_eV": {"from charge 0 to +1": {"r²SCAN": -0.71, "HSE06": -0.47, "DD-PBE0": -0.1, "HISS": -0.28, "HSE06, relaxed": -0.44}, "from charge +2 to +1": {"r²SCAN": -0.78, "HSE06": -0.95, "DD-PBE0": -1.37, "HISS": -1.32}}, "notes": ["At charge 0, in r²SCAN, HSE06 and relaxed HSE06, the highest filled level lies over the conduction edge or within 0.6 eV of it, so in a larger cell the band may take its electrons.", "At charge −1, a start whose charge was trapped further off, and so doesn't count as this defect's, lay 0.2 eV lower in the search."], "note_on_the_runs": "A run of rough relaxations has up to four, with the time of all and the steps of the longest.", "run_times": ["rough r²SCAN relaxations of a search, in our DFT code, 69 runs (168 atoms): 55 to 1,971 s each on 4 vCPUs (AMD EPYC, AMD EPYC 9755, Intel Xeon).", "relaxations with a learned potential, and not DFT, 2 runs (168 atoms): 7 to 8 s each on one shared H100.", "rough r²SCAN relaxations of a search, in our DFT code, 6 runs (168 atoms): 54 to 234 s each on 8 vCPUs (AMD EPYC).", "r²SCAN relaxation and single point, in our DFT code, 4 runs (168 atoms): 199 to 636 s each on 8 vCPUs (AMD EPYC, AMD EPYC 9755).", "single points in HSE06, DD-PBE0, HISS, with the search for lower states, in our DFT code, 3 runs (168 atoms): 42 to 99 s each on one H100.", "HSE06 relaxation and single point, in our DFT code, 3 runs (168 atoms): 24 to 50 s each on one H100.", "single points in HSE06, DD-PBE0, HISS, with the search for lower states, in our DFT code, 2 runs (168 atoms): 38 to 51 s each on one H200.", "HSE06 relaxation and single point, in our DFT code, 2 runs (168 atoms): 25 to 32 s each on one H200.", "r²SCAN force constants by finite differences, in our DFT code, 3 runs (168 atoms): 218 to 388 s each on 8 vCPUs (AMD EPYC, AMD EPYC 9755).", "the molecule O₂ in each method, in our DFT code (2 atoms): 231 s on 8 vCPUs (AMD EPYC).", "the molecule H₂ in each method, in our DFT code (2 atoms): 114 s on 8 vCPUs (AMD EPYC).", "r²SCAN relaxation and single point, in our DFT code (168 atoms): 13 s on one H200.", "single points in r²SCAN, HSE06, DD-PBE0, HISS, with the search for lower states, in our DFT code (168 atoms): 118 s on one H200.", "single points in HSE06, with the search for lower states, in our DFT code (168 atoms): 38 s on one H200."]}